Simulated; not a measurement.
{"formula": "HgCdS2", "space_group": "Pmn2_1", "property": "point defect", "of": {"defect": "Cd on Hg's site"}, "method": {"name": "r²SCAN+rVV10 supercell at one k-point, searched from several starting structures in PBEsol, corrected for its size, and set against HSE06's band edges", "program": "VASP 6.6.1, with our DFT code for the band edges and the permittivity, and pydefect 0.10.1 for the correction", "known_error": "This sort of defect wasn't checked systematically, but donors' levels deeper than 0.1 eV were 0.4 eV from measured ones on average, and anion vacancies' 0.6 eV; formation energies were 0.5 eV off for Schottky and Frenkel pairs, nearly all in halides, and a like calculation of neutral oxygen vacancies was 0.8 eV off."}, "notes": ["Charges from +2 to −2 were calculated, in a supercell of 48 atoms whose images lie 9.9 Å apart. There, at one mean-value k-point, away from Γ, VASP relaxed 15 defect structures with PBEsol, and then, with r²SCAN+rVV10, the best at each charge that the defect held. A relaxation stops, often at its first step in the second functional, once it is predicted to gain under 4 meV more in the first or 8 meV in the second, and that gain is counted. One that runs out of steps may have up to 50 meV left. The size correction (after Kumagai and Oba) uses a static permittivity of 12.4 to 14.1 by axis.", "An electron that might trap itself beside it wasn't sought. Only the nearest neighbours are listed, so longer bonds may be left out.", "The remaining notes are on the crystal's structure and ground state.", "Without spin–orbit coupling, a narrow gap in r²SCAN+rVV10 of a compound of Sb, Te, Hg or Tl can be too wide as well as too narrow."], "structure": {"cell": {"a": 4.162, "b": 7.18, "c": 6.78}, "sites": [["Hg", "2a", 0, 0.0849, 0], ["Cd", "2a", 0, 0.4174, 0.4981], ["S", "2a", 0, 0.0846, 0.6222], ["S", "2a", 0, 0.4207, 0.1242]], "relaxed_in": "r²SCAN+rVV10", "starting_structure": "a calculated one from the Alexandria database"}, "values": {"host_band_gap_eV": 1.24, "stable_charges": [0], "transition_levels": [], "formation_energy_with_fermi_level_at_valence_band_top_eV": {"+2": 0.41, "0": -0.09}, "formation_energy_with_fermi_level_in_mid_gap_eV": -0.09, "growth_for_these_energies": {"favours_the_defect": "most", "chemical_potentials_from_elements_at_0_K_eV": {"Cd": -1.57, "Hg": -0.48}, "in_equilibrium_with": ["the phases into which the crystal would decompose, in its place", "solid CdS from the Materials Project"]}}, "ground_state": {"method": "r²SCAN+rVV10", "program": "our DFT code", "energy_above_hull_meV_per_atom": 25, "magnetic_order": "none"}, "notes_on_the_results": {"notes": ["Aligned by the mean electrostatic potential, HSE06's valence-band top lies 0.35 eV below r²SCAN+rVV10's, and its conduction-band bottom 0.29 eV above r²SCAN+rVV10's, whose gap is 0.61 eV with the supercell's settings. These values leave out spin–orbit coupling, which narrows the ground state's gap by 0.02 eV. Unless it is said below, a deep level stays put while those edges move, so its depth changes by that edge's shift.", "The defect is neutral at every Fermi level, with no level in the gap. No positive state was found to be stable in the gap (though the crossing (+2/0) lies only 0.25 eV inside the valence band).", "At a charge of 0, it has 4 S at 2.53 Å, where Hg had 4 S at 2.55 Å.", "At a charge of +2 it or the atoms near it can rearrange, but the best such structure that was found misses being stable by 0.51 eV where it comes nearest: it has 4 S at 2.43 to 2.64 Å, where Hg had 4 S at 2.55 Å, and lies 0.6 Å off the site, and 2 S atoms have moved 1.0 to 1.1 Å off their sites.", "These energies put the crystal 25 meV per atom above its competing phases of other formulas, which is within the functional's error, so it is taken as level with them, which narrows the chemical potentials' range or fixes them.", "When neutral it costs about nothing, so it mixes freely with the host."]}, "run_times": {"this_property": ["Our DFT code, r²SCAN single point, 2 runs (8 atoms): 9 s (54 k-points) and 19 s (180 k-points) on 4 vCPUs (AMD EPYC).", "Our DFT code, r²SCAN single point with band energies (8 atoms, 128 k-points, bands at 142 k-points): 17 s on 16 vCPUs (AMD EPYC).", "Our DFT code, r²SCAN single point with band energies, 2 runs (8 atoms, bands at 4 k-points): 15 s (108 k-points) and 17 s (128 k-points) on 4 vCPUs (AMD EPYC).", "Our DFT code, HSE06 single point (8 atoms, 108 k-points): 58 s on 16 vCPUs (AMD EPYC).", "Our DFT code, r²SCAN DFPT Γ-point phonons, permittivity and Born charges with their ground state (8 atoms, 180 k-points, further k-points of its own for the field's response): 65 s on 16 vCPUs (AMD EPYC).", "pydefect, finite-size charge corrections, 14 runs: 1 to 2 s each on 4 vCPUs (AMD EPYC), summing to 26 s.", "Its runs, timed or not, include those on the perfect crystal, and any on an element, but not those behind its hull of competing phases."]}}